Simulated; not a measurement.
{"formula": "Tl2Ca2O5", "space_group": "Cmc2_1", "property": "band gap", "method": {"name": "HSE06, without phonons or spin–orbit coupling, but for the values that name the coupling", "program": "dft", "known_error": "In our tests on 150 semiconductors to which it gave 1 to 4 eV, HSE06 missed the measured gap by 0.3 eV on average, and was up to about 1 eV too narrow in ionic ones."}, "notes": ["HSE06's band edges were sought on its k-mesh, at points where the ground state's bands lie at or near their edges, and where its own levels pointed to a narrower gap. So a place that symmetry doesn't fix is usually taken from those bands, and is only rough.", "The change that spin–orbit coupling makes to the gap is from HSE06 made self-consistent with it.", "Coordinates of k are in the reciprocal axes of the conventional cell."], "structure": {"cell": {"a": 3.365, "b": 11.243, "c": 13.436}, "sites": [["Tl", "4a", 0, 0.0117, 0], ["Tl", "4a", 0, 0.2613, 0.3827], ["Ca", "4a", 0, 0.284, 0.1085], ["Ca", "4a", 0, 0.4701, 0.757], ["O", "4a", 0, 0.0709, 0.6417], ["O", "4a", 0, 0.0905, 0.8539], ["O", "4a", 0, 0.171, 0.2466], ["O", "4a", 0, 0.338, 0.5341], ["O", "4a", 0, 0.3753, 0.9414]], "relaxed_in": "r²SCAN", "starting_structure": "a calculated one from the Materials Project"}, "values": {"band_gap_eV": 2.08, "gap_type": "indirect", "valence_top_at": "near k = (0.33, 0, 0)", "conduction_bottom_at": "Γ", "least_direct_gap_eV": 2.32, "least_direct_gap_at": "Γ", "band_gap_with_spin_orbit_eV": 2.07, "least_direct_gap_with_spin_orbit_eV": 2.32}, "ground_state": {"method": "r²SCAN", "program": "dft", "energy_above_hull_meV_per_atom": 0, "band_gap_eV": 1.32, "band_gap_with_spin_orbit_eV": 1.31, "magnetic_order": "none"}, "run_times": {"this_property": ["HSE06 single point with band energies, 2 runs (18 atoms): 13 s (20 k-points, bands at 1 k-point) and 42 s (54 k-points, bands at 5 k-points) on 16 vCPUs.", "HSE06+SOC single point with band energies (18 atoms, 20 k-points, bands at 1 k-point): 84 s on 16 vCPUs (AMD EPYC).", "Together these used 37 vCPU-minutes."]}}